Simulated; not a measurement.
{"formula": "Ag2PbInBr8", "space_group": "P2/m", "property": "magnetic ground state among collinear orders", "method": {"name": "r²SCAN+rVV10", "program": "dft", "known_error": "On oxides and halides that come out as metals without a U in our tests, it told rightly whether a magnet has a net moment or is an antiferromagnet in 25 of 44, and gave moments to 32 of 38 that have no magnetic order. Its competing phases and elements may have used any of our builds. Put on one zero, their energies agreed within 0.13 meV per atom in nine of ten, but about one magnetic run in fifty ended in another state."}, "notes": ["The moments are spins alone, and a site's is that within a sphere whose radius is about 0.4 of its atom's shortest bond.", "A label such as Br1 counts that element's sites, in the structure's order.", "The values with spin–orbit coupling rest on a further run, with no atom moved and the spins started along c. All the others leave it out.", "Without a U, r²SCAN+rVV10 can turn an insulating oxide or halide with moments into a metal.", "r²SCAN+rVV10 can give a metal moments that are too large, or that the real one lacks, and can choose the wrong order."], "caution": "Some of these results are doubtful; see the notes after them.", "values": {"magnetic_order": "ferromagnetic", "kind_of_order_is_decided_in_this_method": false, "net_moment_μB_per_formula_unit": 0.76, "magnetisation_T": 0.025, "site_moments_μB": {"Ag": 0.12, "Br1": 0.12, "Br2": 0.07}, "spin_polarisation_at_fermi_level_percent": -11, "with_spin_orbit": {"net_spin_moment_μB_per_formula_unit": 0.52}, "without_it_on_the_same_k_points": {"net_spin_moment_μB_per_formula_unit": 0.53}, "list_of_orders": [{"order": "parallel spins", "energy_meV_per_magnetic_atom": 0}, {"order": "no moments", "energy_meV_per_magnetic_atom": 4.9}]}, "structure": {"cell": {"a": 6.45, "b": 8.225, "c": 6.846, "beta": 93.83}, "sites": [["Ag", "2i", 0, 0.2544, 0], ["Pb", "1g", 0.5, 0, 0.5], ["In", "1h", 0.5, 0.5, 0.5], ["Br", "2m", 0.2258, 0, 0.1422], ["Br", "2n", 0.2428, 0.5, 0.159], ["Br", "4o", 0.2603, 0.2747, 0.6542]], "relaxed_in": "r²SCAN+rVV10", "starting_structure": "a calculated one from the Alexandria database"}, "ground_state": {"method": "r²SCAN+rVV10", "program": "dft", "energy_above_hull_meV_per_atom": 54}, "notes_on_the_results": {"notes": ["By their coarse meshes of k-points, the list's energies can be several meV off.", "The polarisation is averaged over about 0.1 eV, and is negative since it favours the minority spin.", "The crystal's strongest bonds, judged by their lengths, formed layers before its relaxation, and now form a three-dimensional network.", "The magnetic order is undecided, since a rougher run with opposed spins, which are slight within the atomic spheres, ended near or below parallel spins and wasn't followed up. The values are for the lowest of the other states.", "No state is clearly lower than this one, of those found from seven collinear starts. The list's distances and energies, per Ag, are from rougher runs with fewer k-points, on the structure relaxed from parallel spins. With the full k-points, and relaxed only where that promised a gain, the best other state lies 6.1 meV per Ag higher. One rougher run, whose opposed spins are slight within the atomic spheres, ended 0.3 meV per Ag below parallel spins, and isn't counted among the other states. So parallel spins may lead by less or not at all.", "The ground state's Fermi level lies about 0.2 eV below a gap of about 1.6 eV, with 1 hole between them for every 12 atoms. The majority spin has a gap of 1.82 eV, with the Fermi level within 0.05 eV of its lower edge.", "Its states at the Fermi level have no value with spin–orbit coupling, since the ground state and the further runs with it and without it don't all have the same net moment, which may or may not be the coupling's doing."]}}